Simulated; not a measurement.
{"material": "amorphous Ca₀.₉Hf₀.₁O₁.₁ on monolayer WS₂", "family": "amorphous insulators on monolayer channels", "design": {"channel": "WS2", "host": "Ca", "guest": "Hf", "share": 0.1, "nitrogen": 0}, "what": "one periodic stack of amorphous Ca₀.₉Hf₀.₁O₁.₁ and monolayer WS₂, with two interfaces", "formula": "Ca52Hf6W12H8O68S24", "method": "A stack is periodic, with one perfect trigonal prismatic sheet of 12 formula units between the two faces of a film of the insulator. The film was melted and quenched alone by the learned potential PET-MAD, with every mass set to 25 u, and four hydrogens on each face, which extra anions balance (two H₂O in an oxide). Restraints kept it within 21 Å, the anions apart, and each hydrogen on an anion near its face. That potential, with D3's dispersion, laid the sheet on the film and set the stack's height. Then r²SCAN+rVV10 relaxed its atoms for up to about eight steps at Γ, and r²SCAN at one other k-point lined up the sheet and the film's middle by the potentials at their atoms. The insulator's edges are medians over 6 cells of the glass alone, which PET-MAD quenched and r²SCAN relaxed. They are from PBE0 with 1/ε∞ of exact exchange, in one snapshot of PET-MAD's zero-point and 300 K vibrations. The sheet is cut from the 2H crystal, as r²SCAN+rVV10 relaxes that. Its edges are the free sheet's in HSE06, each moved as spin–orbit coupling moves r²SCAN's. The code is our DFT code, but for the crystal, the spin–orbit shifts and the glass's ε∞, which are VASP's.", "check_against_measurements": {"summary": "This method failed its check, against 20 barriers for holes by photoemission on MoS₂ and WS₂ of one or more layers. A change of insulator was 1.31 eV off (root mean square), where 0.5 was allowed and predicting no change gives 1.28. The values were 1.0 eV off, and the worst, one each of TiO₂ and ZnO, 2.5 eV. Three changes of channel on silica were 0.95 eV off, against 0.57. Six conduction edges by internal photoemission were from 0.4 eV too low to 1.4 eV too high. These figures are from before hydrogen was tethered to the anions in the melt. The channel's gap, which the barrier for electrons subtracts, is unchecked, as are the density, the permittivity and the bonds.", "properties": {}}, "caveats": ["The barriers rest on the dipoles of the film's faces, which the potential and the assumed amount of hydrogen set, and the standard errors leave that out. The potential feels no long-range field, and nothing keeps a film unpolarised. So a stack's barriers are for the film's middle, between faces whose own can differ by 2 eV. An insulator that is grown on a sheet may meet it quite differently, and its screening of the sheet's gap isn't included.", "A stack has a gap if r²SCAN gives it over 0.3 eV at its one k-point. The others are averaged in, and the mean is unsound if they are the majority.", "By our own rule, a cell is partly crystallised if its cations' strongest Bragg peak is over half a perfect crystal's. Glassy ones have 0.15 to 0.4 of it, and some lie between.", "The hybrid's gaps of these glasses can miss those of real films by about 2 eV either way. Silica's is 9.9 eV against a measured 8.9 (Afanas'ev and Stesmans, 2000).", "The quick quench leaves defects in some films, such as molecules of water, or silicon with under four anions."], "caution": "Some of these results are doubtful; see the notes after them.", "this_stack": {"electron_barrier_ev": 3.089, "hole_barrier_ev": -0.263, "r2scan_gap_at_one_k_point_ev": 0.596}, "mean_of_all_stacks": {"electron_barrier_ev": 2.823, "hole_barrier_ev": 0.002, "percent_with_a_gap": 93.75}, "partly_crystallised": false, "strongest_bragg_peak_of_the_cations": 0.436, "closest_pair_across_without_hydrogen": {"atoms": "S–O", "angstrom": 3.06}, "hydrogens_on_no_anion": 0, "oxygens_with_two_or_more_hydrogens": 0, "quench_ps": 14.4, "structure_from_learned_potential": {"lattice_angstrom": [[10.97, 0.0, 0.0], [-5.485, 9.5, 0.0], [0.0, 0.0, 26.118]], "sites_fractional": [["W", 0.1723, 0.6642, 0.0509], ["S", 0.8386, 0.332, 0.9905], ["S", 0.8387, 0.3322, 0.1107], ["W", 0.3378, 0.9974, 0.0508], ["S", 0.0053, 0.6648, 0.9912], ["S", 0.0059, 0.665, 0.1102], ["W", 0.1715, 0.1641, 0.0501], ["S", 0.8393, 0.8312, 0.991], ["S", 0.8378, 0.8311, 0.1097], ["W", 0.3382, 0.4983, 0.0508], ["S", 0.0052, 0.1649, 0.9905], ["S", 0.0026, 0.1639, 0.1089], ["W", 0.5048, 0.8308, 0.0513], ["S", 0.1719, 0.4982, 0.9908], ["S", 0.1715, 0.4974, 0.1107], ["W", 0.5065, 0.3321, 0.0501], ["S", 0.1722, 0.9981, 0.9906], ["S", 0.1718, 0.9989, 0.1106], ["W", 0.6713, 0.6644, 0.0506], ["S", 0.3386, 0.3314, 0.9905], ["S", 0.3403, 0.3318, 0.1091], ["W", 0.8382, 0.9975, 0.0501], ["S", 0.5039, 0.6641, 0.9914], ["S", 0.5053, 0.6649, 0.1108], ["W", 0.6732, 0.1658, 0.0509], ["S", 0.3387, 0.831, 0.9911], ["S", 0.3387, 0.8315, 0.1108], ["W", 0.8384, 0.4977, 0.0506], ["S", 0.506, 0.165, 0.9914], ["S", 0.5052, 0.1642, 0.1097], ["W", 0.0059, 0.8319, 0.0508], ["S", 0.6727, 0.4987, 0.9904], ["S", 0.6716, 0.4984, 0.1104], ["W", 0.0047, 0.332, 0.0504], ["S", 0.6718, 0.9984, 0.9916], ["S", 0.6725, 0.998, 0.1107], ["O", 0.3323, 0.7788, 0.5518], ["Ca", 0.3863, 0.9886, 0.7417], ["O", 0.2139, 0.9585, 0.4995], ["O", 0.8565, 0.9044, 0.2322], ["O", 0.2061, 0.7266, 0.7674], ["O", 0.296, 0.6366, 0.6648], ["Ca", 0.1906, 0.2042, 0.785], ["O", 0.6257, 0.4655, 0.8237], ["Ca", 0.747, 0.3645, 0.2767], ["Ca", 0.4847, 0.4809, 0.3409], ["O", 0.2107, 0.8583, 0.6744], ["O", 0.1701, 0.2229, 0.2089], ["Ca", 0.0411, 0.2696, 0.6743], ["Ca", 0.3529, 0.4894, 0.7013], ["O", 0.8288, 0.1133, 0.6965], ["O", 0.1752, 0.5125, 0.4926], ["Ca", 0.8547, 0.4625, 0.5867], ["Ca", 0.1887, 0.8402, 0.8452], ["O", 0.1279, 0.0471, 0.4041], ["O", 0.871, 0.5742, 0.2276], ["Ca", 0.4054, 0.3811, 0.226], ["Hf", 0.1813, 0.2316, 0.3681], ["O", 0.085, 0.6, 0.8766], ["Ca", 0.6986, 0.1292, 0.4911], ["Ca", 0.6024, 0.294, 0.3989], ["O", 0.5425, 0.6255, 0.515], ["Ca", 0.4419, 0.0403, 0.2558], ["O", 0.589, 0.1486, 0.3235], ["O", 0.1063, 0.345, 0.3982], ["Ca", 0.5328, 0.9226, 0.8895], ["O", 0.6427, 0.7478, 0.7775], ["Ca", 0.9902, 0.5432, 0.4809], ["Ca", 0.814, 0.3841, 0.7229], ["O", 0.2195, 0.2355, 0.495], ["Ca", 0.5028, 0.5772, 0.8424], ["Ca", 0.7152, 0.6035, 0.7502], ["O", 0.3984, 0.0457, 0.4105], ["Ca", 0.0991, 0.3468, 0.2601], ["O", 0.5415, 0.2776, 0.2246], ["O", 0.5332, 0.5854, 0.2633], ["Ca", 0.7989, 0.1343, 0.7842], ["Ca", 0.7107, 0.5597, 0.4925], ["O", 0.4158, 0.5954, 0.3913], ["O", 0.6825, 0.7912, 0.6079], ["Ca", 0.8443, 0.5296, 0.857], ["Ca", 0.4027, 0.8583, 0.6306], ["O", 0.5341, 0.9041, 0.4533], ["Ca", 0.2285, 0.2186, 0.5787], ["O", 0.3543, 0.4516, 0.6038], ["O", 0.3097, 0.4664, 0.7893], ["O", 0.5698, 0.0025, 0.8119], ["O", 0.648, 0.4763, 0.5752], ["Ca", 0.5745, 0.2291, 0.8195], ["O", 0.9697, 0.1051, 0.8115], ["Ca", 0.1554, 0.0308, 0.6674], ["Ca", 0.2055, 0.9062, 0.3601], ["Ca", 0.5679, 0.8439, 0.5351], ["O", 0.3661, 0.8292, 0.3493], ["O", 0.8261, 0.3473, 0.8099], ["O", 0.7052, 0.3271, 0.6444], ["Ca", 0.4465, 0.7307, 0.2847], ["O", 0.9285, 0.6835, 0.5353], ["Ca", 0.8418, 0.8808, 0.8317], ["Ca", 0.0872, 0.6786, 0.269], ["O", 0.2308, 0.25, 0.6987], ["Ca", 0.3383, 0.4658, 0.4639], ["Ca", 0.8948, 0.9291, 0.3716], ["O", 0.5642, 0.213, 0.735], ["O", 0.3676, 0.1375, 0.6191], ["O", 0.8389, 0.0169, 0.5046], ["Ca", 0.7099, 0.866, 0.697], ["O", 0.7949, 0.4773, 0.4335], ["Ca", 0.1181, 0.4938, 0.8025], ["O", 0.2118, 0.9239, 0.2719], ["O", 0.5206, 0.9053, 0.7029], ["Ca", 0.6504, 0.1156, 0.6644], ["O", 0.9486, 0.7878, 0.3263], ["O", 0.2853, 0.3048, 0.3022], ["Hf", 0.8862, 0.6183, 0.3776], ["Ca", 0.7516, 0.0282, 0.268], ["Ca", 0.6098, 0.7618, 0.4247], ["Hf", 0.1249, 0.641, 0.6901], ["Ca", 0.0407, 0.8221, 0.7506], ["O", 0.6986, 0.5009, 0.336], ["O", 0.3955, 0.0312, 0.8827], ["Ca", 0.3023, 0.8222, 0.4672], ["O", 0.0636, 0.6114, 0.616], ["Ca", 0.2053, 0.5878, 0.3693], ["O", 0.873, 0.2603, 0.2683], ["O", 0.0329, 0.9608, 0.5919], ["O", 0.0471, 0.2596, 0.5896], ["Ca", 0.0213, 0.2688, 0.4999], ["Hf", 0.5546, 0.5788, 0.5947], ["O", 0.2139, 0.5725, 0.2797], ["Ca", 0.451, 0.7773, 0.7752], ["Ca", 0.1524, 0.8318, 0.5726], ["O", 0.9569, 0.5099, 0.3353], ["O", 0.3792, 0.3065, 0.4036], ["O", 0.8582, 0.3368, 0.5221], ["Ca", 0.0846, 0.0243, 0.26], ["O", 0.3734, 0.711, 0.8604], ["O", 0.6611, 0.7984, 0.8881], ["O", 0.2262, 0.0168, 0.7832], ["O", 0.9418, 0.7471, 0.8264], ["Hf", 0.549, 0.9945, 0.377], ["O", 0.5403, 0.9201, 0.2382], ["O", 0.5133, 0.2468, 0.4881], ["O", 0.0923, 0.7048, 0.4127], ["O", 0.5818, 0.5555, 0.6763], ["O", 0.9158, 0.6127, 0.7079], ["O", 0.6138, 0.0387, 0.5819], ["Ca", 0.211, 0.5409, 0.5781], ["Ca", 0.8772, 0.7428, 0.6295], ["O", 0.7212, 0.1719, 0.4103], ["Ca", 0.8619, 0.0349, 0.5886], ["O", 0.0459, 0.442, 0.7201], ["Ca", 0.4986, 0.3107, 0.6739], ["Hf", 0.318, 0.1393, 0.4596], ["Ca", 0.8974, 0.2771, 0.3568], ["Ca", 0.7622, 0.6795, 0.2677], ["O", 0.6734, 0.9101, 0.3513], ["O", 0.004, 0.1241, 0.3226], ["O", 0.8128, 0.7447, 0.4277], ["O", 0.9183, 0.875, 0.6977], ["Ca", 0.9751, 0.899, 0.4953], ["Ca", 0.5569, 0.2217, 0.5693], ["H", 0.1335, 0.2004, 0.1747], ["H", 0.8325, 0.892, 0.1964], ["H", 0.5689, 0.276, 0.1897], ["H", 0.8689, 0.5654, 0.1911], ["H", 0.2806, 0.6596, 0.8753], ["H", 0.372, 0.064, 0.9132], ["H", 0.684, 0.7849, 0.9223], ["H", 0.09, 0.5721, 0.9111]]}, "structure_after_r2scan": {"lattice_angstrom": [[10.97, 0.0, 0.0], [-5.485, 9.5, 0.0], [0.0, 0.0, 26.118]], "sites_fractional": [["W", 0.1968, 0.7149, 0.0488], ["S", 0.8631, 0.3825, 0.9876], ["S", 0.8626, 0.3808, 0.1082], ["W", 0.3629, 0.0471, 0.0478], ["S", 0.0301, 0.7144, 0.9882], ["S", 0.0296, 0.7154, 0.1085], ["W", 0.1959, 0.2142, 0.0476], ["S", 0.8631, 0.8803, 0.9878], ["S", 0.8636, 0.8826, 0.1076], ["W", 0.3639, 0.5487, 0.0492], ["S", 0.0296, 0.2153, 0.9872], ["S", 0.0265, 0.2138, 0.1063], ["W", 0.5291, 0.881, 0.0487], ["S", 0.1987, 0.5489, 0.9891], ["S", 0.1954, 0.5472, 0.109], ["W", 0.5305, 0.3827, 0.048], ["S", 0.1965, 0.0478, 0.9874], ["S", 0.1965, 0.0476, 0.1077], ["W", 0.6959, 0.7149, 0.0483], ["S", 0.3635, 0.3827, 0.9882], ["S", 0.3627, 0.38, 0.1083], ["W", 0.8615, 0.0473, 0.047], ["S", 0.5285, 0.7137, 0.9886], ["S", 0.5305, 0.7162, 0.1094], ["W", 0.6971, 0.2146, 0.0477], ["S", 0.3621, 0.8798, 0.9882], ["S", 0.3638, 0.8822, 0.1092], ["W", 0.8627, 0.5483, 0.0483], ["S", 0.5306, 0.2164, 0.9882], ["S", 0.5305, 0.2143, 0.1069], ["W", 0.0301, 0.8814, 0.0478], ["S", 0.6967, 0.549, 0.9878], ["S", 0.6959, 0.5486, 0.1085], ["W", 0.0293, 0.382, 0.0477], ["S", 0.6946, 0.0472, 0.9875], ["S", 0.6963, 0.0478, 0.1083], ["O", 0.3093, 0.7617, 0.5572], ["Ca", 0.4532, 0.0659, 0.7418], ["O", 0.2018, 0.9476, 0.5047], ["O", 0.8278, 0.8781, 0.2346], ["O", 0.1778, 0.6897, 0.7709], ["O", 0.3071, 0.6456, 0.6789], ["Ca", 0.2095, 0.2064, 0.786], ["O", 0.6508, 0.5032, 0.84], ["Ca", 0.7323, 0.3399, 0.2767], ["Ca", 0.4688, 0.4574, 0.3418], ["O", 0.1652, 0.8169, 0.6734], ["O", 0.1533, 0.1971, 0.2086], ["Ca", 0.042, 0.2481, 0.676], ["Ca", 0.368, 0.4902, 0.708], ["O", 0.8345, 0.083, 0.6996], ["O", 0.1698, 0.4952, 0.495], ["Ca", 0.8412, 0.441, 0.5873], ["Ca", 0.2189, 0.8551, 0.8435], ["O", 0.1077, 0.0231, 0.4072], ["O", 0.8572, 0.5513, 0.2262], ["Ca", 0.3873, 0.3441, 0.2295], ["Hf", 0.1617, 0.2065, 0.3689], ["O", 0.1033, 0.5999, 0.8793], ["Ca", 0.7052, 0.0961, 0.4909], ["Ca", 0.5867, 0.2656, 0.4004], ["O", 0.5373, 0.6077, 0.5142], ["Ca", 0.4237, 0.0036, 0.2608], ["O", 0.5871, 0.1192, 0.3226], ["O", 0.0957, 0.3285, 0.3973], ["Ca", 0.5563, 0.9502, 0.8785], ["O", 0.5827, 0.7114, 0.7693], ["Ca", 0.978, 0.513, 0.479], ["Ca", 0.8019, 0.3666, 0.7243], ["O", 0.2204, 0.2276, 0.5002], ["Ca", 0.5002, 0.5968, 0.8421], ["Ca", 0.6922, 0.5772, 0.7538], ["O", 0.382, 0.0216, 0.4128], ["Ca", 0.0879, 0.3241, 0.2634], ["O", 0.5208, 0.2392, 0.2268], ["O", 0.5156, 0.5545, 0.2615], ["Ca", 0.8188, 0.1453, 0.7827], ["Ca", 0.6893, 0.5157, 0.4928], ["O", 0.4058, 0.5793, 0.3903], ["O", 0.6689, 0.786, 0.6069], ["Ca", 0.8756, 0.5606, 0.8593], ["Ca", 0.3767, 0.8757, 0.6333], ["O", 0.5148, 0.8756, 0.4544], ["Ca", 0.2306, 0.2078, 0.5847], ["O", 0.3566, 0.4486, 0.6075], ["O", 0.3021, 0.4484, 0.7957], ["O", 0.5827, 0.0435, 0.8046], ["O", 0.6266, 0.4431, 0.5781], ["Ca", 0.6006, 0.2731, 0.8291], ["O", 0.9883, 0.1186, 0.8116], ["Ca", 0.1765, 0.0243, 0.6773], ["Ca", 0.19, 0.8865, 0.3604], ["Ca", 0.531, 0.8134, 0.539], ["O", 0.3539, 0.8179, 0.3416], ["O", 0.8379, 0.3585, 0.8145], ["O", 0.6977, 0.2908, 0.6465], ["Ca", 0.4364, 0.7067, 0.2823], ["O", 0.9144, 0.6491, 0.5303], ["Ca", 0.8613, 0.8861, 0.8149], ["Ca", 0.0733, 0.6559, 0.2695], ["O", 0.2413, 0.2492, 0.6981], ["Ca", 0.3291, 0.4483, 0.4638], ["Ca", 0.8731, 0.9044, 0.3708], ["O", 0.5721, 0.3012, 0.7464], ["O", 0.3684, 0.1102, 0.626], ["O", 0.8516, 0.9946, 0.4978], ["Ca", 0.6812, 0.8403, 0.6976], ["O", 0.7843, 0.4486, 0.4312], ["Ca", 0.1012, 0.4649, 0.8058], ["O", 0.1923, 0.9013, 0.2691], ["O", 0.5252, 0.9385, 0.6971], ["Ca", 0.6933, 0.0953, 0.6445], ["O", 0.9348, 0.7674, 0.3249], ["O", 0.2673, 0.2799, 0.3033], ["Hf", 0.8696, 0.5954, 0.3771], ["Ca", 0.7352, 0.0145, 0.2733], ["Ca", 0.5981, 0.7369, 0.4293], ["Hf", 0.1125, 0.6115, 0.6931], ["Ca", 0.0479, 0.7986, 0.7551], ["O", 0.6838, 0.477, 0.3348], ["O", 0.4195, 0.0618, 0.8838], ["Ca", 0.2852, 0.81, 0.4723], ["O", 0.0503, 0.57, 0.6191], ["Ca", 0.1978, 0.5741, 0.3688], ["O", 0.8638, 0.2441, 0.2671], ["O", 0.0234, 0.9302, 0.61], ["O", 0.0358, 0.2245, 0.591], ["Ca", 0.0207, 0.2493, 0.5043], ["Hf", 0.5556, 0.5717, 0.5936], ["O", 0.2044, 0.5527, 0.2784], ["Ca", 0.4156, 0.774, 0.7623], ["Ca", 0.1142, 0.796, 0.5767], ["O", 0.9487, 0.4922, 0.3351], ["O", 0.3592, 0.283, 0.4033], ["O", 0.8462, 0.311, 0.5234], ["Ca", 0.0577, 0.9928, 0.2604], ["O", 0.3795, 0.746, 0.8562], ["O", 0.6844, 0.8347, 0.878], ["O", 0.2424, 0.0116, 0.7732], ["O", 0.9848, 0.7821, 0.8377], ["Hf", 0.5325, 0.966, 0.3794], ["O", 0.5324, 0.8959, 0.232], ["O", 0.5008, 0.2433, 0.4864], ["O", 0.0784, 0.6916, 0.414], ["O", 0.6008, 0.5631, 0.6726], ["O", 0.9037, 0.5896, 0.7125], ["O", 0.5925, 0.0212, 0.5698], ["Ca", 0.2085, 0.5303, 0.58], ["Ca", 0.8688, 0.723, 0.6537], ["O", 0.7038, 0.1439, 0.411], ["Ca", 0.8732, 0.9897, 0.5825], ["O", 0.0303, 0.4106, 0.7223], ["Ca", 0.515, 0.3214, 0.6656], ["Hf", 0.303, 0.124, 0.4615], ["Ca", 0.8821, 0.2603, 0.3589], ["Ca", 0.7455, 0.6524, 0.2679], ["O", 0.6543, 0.8818, 0.3526], ["O", 0.9845, 0.1016, 0.3233], ["O", 0.7946, 0.7119, 0.424], ["O", 0.8671, 0.8216, 0.728], ["Ca", 0.9657, 0.8582, 0.4821], ["Ca", 0.5408, 0.1945, 0.5655], ["H", 0.1106, 0.177, 0.1753], ["H", 0.7723, 0.8636, 0.2042], ["H", 0.5464, 0.23, 0.1924], ["H", 0.8524, 0.536, 0.1899], ["H", 0.284, 0.6784, 0.8686], ["H", 0.3826, 0.0918, 0.9114], ["H", 0.7358, 0.8339, 0.9078], ["H", 0.1023, 0.5595, 0.912]]}, "definitions": "The barrier for holes is the channel's valence edge less the insulator's, and that for electrons is the insulator's conduction edge less the channel's. By our own rule, the glass's valence edge passes over one filled level for every 20 anions, which in oxides usually puts it 0.2 to 0.7 eV under the highest, and with nitrogen can put it further. Its conduction edge passes over up to as many empty levels that are spread over fewer than ten atoms.", "notes_on_the_results": {"caveats": ["Half or more of this design's stacks partly crystallised, so its mean barriers aren't those of a wholly amorphous insulator."]}, "run_times": ["r²SCAN and HSE06 on the channel in our DFT code, 2 runs (3 to 12 atoms): 22 to 28 s each on 16 vCPUs (AMD EPYC, Intel Xeon).", "melt, quench and vibrations of the glass with PET-MAD, 6 runs (109 atoms): 2,020 to 2,781 s each on 4 vCPUs (AMD EPYC).", "r²SCAN relaxation of the glass in our DFT code, 6 runs (109 atoms): 121 to 894 s each on 16 vCPUs (AMD EPYC).", "levels of the glass in our DFT code, once with HSE06 and twice with dielectric-dependent PBE0, 6 runs (109 atoms): 330 to 530 s each on 16 vCPUs (AMD EPYC).", "melt and quench of the film with PET-MAD, 16 runs (134 atoms): 1,452 to 2,256 s each on 4 vCPUs (AMD EPYC, Intel Xeon).", "relaxation of the sheet on the film with PET-MAD and D3, 16 runs (170 atoms): 357 to 1,421 s each on 4 vCPUs (AMD EPYC, Intel Xeon).", "r²SCAN+rVV10 relaxation of the stack in our DFT code, 16 runs (170 atoms): 91 to 228 s each on 16 vCPUs (AMD EPYC, Intel Xeon)."]}